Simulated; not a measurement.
{"formula": "KCoMnCl6", "space_group": "P1", "property": "refractive index and optical absorption", "method": {"name": "r²SCAN+U+rVV10 by independent particles, moved to HSE06's gap, without excitons, local fields, phonons or spin–orbit coupling", "program": "dft", "known_error": "We have no test on magnets, and in our tests on 54 other crystals with direct gaps over 1.2 eV, it missed the refractive index measured below the gap by 3% on average."}, "notes": ["The onsets share the error of HSE06's gap. In our tests on 44 magnetic insulators of 3d metals, HSE06 missed the measured gap, mostly an edge of absorption, by 0.7 eV on average, and was usually too wide.", "The remaining notes are on the crystal's structure and ground state.", "In our tests on five chlorides and bromides, the gap in r²SCAN with a U was up to 1.5 eV too narrow.", "r²SCAN+U+rVV10 can choose the wrong magnetic order, or give one to a crystal that really has none."], "caution": "Some of these results are doubtful; see the notes after them.", "structure": {"cell": {"a": 6.194, "b": 6.185, "c": 6.812, "alpha": 91.07, "beta": 91.62, "gamma": 117.1}, "sites": [["K", "1a", 0, 0, 0], ["Co", "1a", 0.3315, 0.6777, 0.4976], ["Mn", "1a", 0.6732, 0.3295, 0.5011], ["Cl", "1a", 0.0057, 0.622, 0.2807], ["Cl", "1a", 0.3719, 0.9932, 0.7179], ["Cl", "1a", 0.3811, 0.3603, 0.3001], ["Cl", "1a", 0.6389, 0.6195, 0.7009], ["Cl", "1a", 0.6432, -0.0007, 0.3094], ["Cl", "1a", 1.0012, 0.3638, 0.6939]], "relaxed_in": "r²SCAN+U+rVV10 (U = 2.3 eV on Co and 1.7 eV on Mn)", "starting_structure": "a calculated one from the Alexandria database"}, "values": {"refractive_index_at_long_wavelengths": 1.86, "electronic_permittivity": 3.45, "refractive_index_at_589_nm": 2.15, "refractive_index_at_589_nm_by_polarisation": {"at 41° from c": 1.75, "at 49° from c": 2.05, "at 28° from b": 2.56}, "birefringence_at_long_wavelengths": 0.251, "birefringence_at_589_nm": 0.803, "abbe_number": null, "onset_of_direct_absorption_at_1_per_μm_eV": 2.13, "onset_above_band_gap_eV": 0.35, "onset_of_direct_absorption_at_10_per_μm_eV": 2.18, "direct_absorption_at_589_nm_per_μm": 0.09, "efficiency_of_an_ideal_solar_cell_0.5_μm_thick_by_direct_absorption_percent": 19.2}, "ground_state": {"method": "r²SCAN+U+rVV10", "program": "dft", "energy_above_hull_meV_per_atom": 42, "magnetic_order": "antiferromagnetic"}, "notes_on_the_results": {"notes": ["Every transition is moved up by 1.05 eV, which makes the least direct gap 1.78 eV, as in HSE06. That is also its band gap.", "The transition across r²SCAN+U+rVV10's least direct gap is forbidden or nearly so: its Kane energy 2|p|²/m is under 0.01 eV. No transition at that point up to 3.0 eV higher has a mean Kane energy of 1 eV.", "Direct absorption that is under 1 per μm, but can still matter in a thick piece, begins at the least direct gap of 1.78 eV.", "Some polarisation reaches 1 per μm at 1.80 eV, but from 1.95 to 2.11 eV none does, and only at 2.31 eV do they all. The first polarisation lies at 52° from a and the last at 43° from c, 19° apart. In between, the strongest absorption falls back to 0.12 per μm, at 2.09 eV.", "Up to 9 eV, the mean ε₂, smoothed by 0.1 eV, has 5 peaks, of which the lowest in energy and the most prominent are 0.80 at 2.2 eV, 1.6 at 2.8 eV, 1.7 at 3.6 eV and 2.0 at 6.3 eV.", "Light of 589 nm lies above the direct gap, so the index there is the real part of a complex one, which we haven't tested and which can change fast with the wavelength. The mean index rises by 0.0610 from 656 to 486 nm, for an Abbe number of 19.0, which doesn't count, since the crystal absorbs at or near those wavelengths.", "Sunlight (AM1.5G) offers 20.1 mA/cm² above the band gap of 1.78 eV, of which a film 500 nm thick on a mirror, with no reflection at its front, absorbs 14.2. With only the radiative loss of a perfect absorber with that gap, a film's efficiency would be 19.2%. That is as uncertain as the absorption near the edge.", "The shift exceeds the gap that it corrects, so the strength of the absorption near the edge is uncertain. Where that absorption is strong, the index is uncertain too, even at long wavelengths. In a magnet one shift for all transitions is crude, and those within an ion's own shell, which colour many such crystals, are missing.", "A weaker band lies below the main absorption, and the onset at 1 per μm may be either's.", "The remaining notes are on the crystal's structure and ground state.", "The crystal's structure is within 0.1 Å of space group C2."]}, "run_times": {"this_property": ["HSE06 single point with band energies (18 atoms, 18 k-points, bands at 6 k-points, spin-polarised): 2.2 min on 16 vCPUs (Intel Xeon).", "r²SCAN+U+rVV10 single point with independent-particle optics (18 atoms, 90 k-points, 45-point k-mesh for the optics, 187 bands, k·p interpolation between the k-points, spin-polarised): 3.7 min on 16 vCPUs (Intel Xeon).", "r²SCAN+U+rVV10 single point with independent-particle optics (18 atoms, 90 k-points, 1 k-point for the optics, 48 empty bands, spin-polarised): 3.0 min on 16 vCPUs (Intel Xeon).", "Together these used 2.4 vCPU-hours."]}}